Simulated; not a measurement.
{"formula": "Ag2MgScF7", "space_group": "Imm2", "property": "surface energy and band edges", "of": {"face": "(1 1 0)", "terminations": ["half a plane of F, with F at 0.40 Å, F at 0.93 Å, F at 1.02 Å and AgMgSc at 1.49 Å beneath it as cut", "half a plane of F, with F at 0.40 Å, F at 0.93 Å, F at 1.02 Å and AgMgSc at 1.49 Å beneath it as cut"]}, "method": {"name": "r²SCAN on a slab", "program": "dft"}, "notes": ["The cut leaves half of one plane on each side, and a face that ends in a whole plane can have very different values.", "The cut breaks 8.0 Ag–F (2.45 to 2.68 Å), 4.0 Sc–F (2.00 Å) and 2.0 Mg–F (1.94 Å) bonds per nm², for the two new faces together.", "The slab's two sides end in the same planes, but their atoms may lie differently, so its energy and stress are their means, and any pair of numbers has one for each.", "The slab is bare and stoichiometric. A learned potential (PET-OMat) chose its cut and starting positions, from which r²SCAN relaxed it, with its middle held.", "The remaining notes are on the crystal's structure and ground state.", "r²SCAN puts Cu's and Ag's filled d levels too high, so such a compound's gap is typically 1 to 2 eV too narrow, and can close."], "caution": "Some of these results are doubtful; see the notes after them.", "structure": {"cell": {"a": 7.408, "b": 10.487, "c": 7.779}, "sites": [["Ag", "4c", 0.2431, 0, 0], ["Ag", "4d", 0, 0.2632, 0.2132], ["Mg", "4c", 0.2483, 0, 0.4644], ["Sc", "4d", 0, 0.2482, 0.7166], ["F", "2a", 0, 0, 0.3841], ["F", "2b", 0, 0.5, 0.0402], ["F", "4d", 0, 0.1535, 0.9452], ["F", "4d", 0, 0.349, 0.4921], ["F", "8e", 0.1983, 0.1325, 0.6393], ["F", "8e", 0.1995, 0.3674, 0.7884]], "relaxed_in": "r²SCAN", "starting_structure": "a calculated one from the Materials Cloud three-dimensional crystals database, as copied in the data set Massive Atomic Diversity", "slab": {"atoms": 132, "thickness_A": 18.2, "surface_cell": {"a": 7.51, "b": 13.32, "gamma": 92.4}}}, "values": {"mean_surface_energy_J_per_m2": null, "ionisation_energy_eV": null, "electron_affinity_eV": null}, "ground_state": {"method": "r²SCAN", "program": "dft", "energy_above_hull_meV_per_atom": 8, "magnetic_order": "none"}, "notes_on_the_results": {"notes": ["More than 3.5 Å below the face, neighbouring atoms move 0.6 Å against each other as the slab relaxes, so it may no longer be a piece of this crystal. So its figures are unreliable, and none is given as a value."], "on_the_method": {"known_error": "None applies, since it gives no value."}}, "run_times": {"this_property": ["The learned potential PET-OMat, first guess at the structure, which DFT may not use (22 atoms): 15 s on 4 vCPUs (AMD EPYC).", "The learned potential PET-OMat, screening and relaxations of candidate slabs, 5 runs (at most 128 atoms): from 2.6 min (1 face) to 15 min (12 faces) on 16 vCPUs (AMD EPYC), summing to 32 min.", "r²SCAN single point, 29 runs: from 15 s (44 atoms, 24 k-points) to 10 min (154 atoms, 32 k-points, cell with vacuum) on 16 vCPUs (AMD EPYC), summing to 56 min.", "r²SCAN single point, 6 runs (22 atoms): from 19 s (36 k-points) to 42 s (90 k-points) on 4 vCPUs (AMD EPYC), summing to 2.6 min.", "r²SCAN relaxation in a fixed cell, 4 runs (6 k-points, cell with vacuum): from 2.3 min (88 atoms, 12 steps) to 3.9 min (132 atoms, 9 steps) on 16 vCPUs (AMD EPYC), summing to 12 min.", "r²SCAN single point with band energies, 2 runs (132 atoms, 6 k-points, bands at 17 k-points, cell with vacuum): 3.6 to 3.9 min each on 16 vCPUs (AMD EPYC).", "r²SCAN single point with band energies (22 atoms, 3×3×3 k-mesh, bands at 1 k-point): 14 s on 4 vCPUs (AMD EPYC).", "HSE06 single point with band energies (22 atoms, 3×3×3 k-mesh, bands at 1 k-point): 41 s on 16 vCPUs (AMD EPYC).", "Together these used 29 vCPU-hours.", "These runs were for 12 cuts of its faces together."]}}